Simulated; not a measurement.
{"formula": "ErPtZn", "space_group": "Pnma", "property": "Bader charges", "method": {"name": "r²SCAN, with Bader's analysis of the density", "program": "our DFT code", "known_error": "In our tests on ten compounds of lanthanides with 4f in the core, our DFT code's charge on the lanthanide was 0.03 to 0.08 e higher than VASP's, and no other element's differed by more."}, "notes": ["A Bader charge is not an oxidation state: in a salt it's usually smaller, and in an alloy it also counts how the atoms share the space.", "Our own script averages the atoms' charges, and gives any maximum of the density on a bond between two like atoms of a non-metal or metalloid to those atoms.", "Electrons between the atoms, as in an electride, count as an atom's unless the density has a maximum there.", "The values leave out spin–orbit coupling.", "The remaining notes are on the crystal's structure and ground state.", "Er is calculated as trivalent, with its 4f electrons held in the core, so their moment and levels are left out. Its PAW file is pslibrary's, regenerated with an added f projector that was set by agreement with VASP.", "The ground state's values with spin–orbit coupling are our DFT code's without it, plus the changes that VASP finds in r²SCAN, since our DFT code can't add it with our PAW files that hold 4f electrons in the core."], "caution": "The crystal's structure or ground state is in some doubt; see the notes after the results.", "structure": {"cell": {"a": 6.869, "b": 4.056, "c": 8.113}, "sites": [["Er", "4c", 0.0454, 0.25, 0.1851], ["Pt", "4c", 0.2493, 0.25, 0.8773], ["Zn", "4c", 0.1344, 0.25, 0.5631]], "relaxed_in": "r²SCAN", "starting_structure": "a calculated one from the Materials Project"}, "values": {"mean_charges_e": {"Er": 1.67, "Pt": -1.76, "Zn": 0.09}, "mean_basin_volumes_Å3": {"Er": 15.3, "Pt": 26.3, "Zn": 14.9}}, "ground_state": {"method": "r²SCAN", "program": "our DFT code", "energy_above_hull_meV_per_atom": 0, "magnetic_order_without_4f_moments": "none"}, "notes_on_the_results": {"notes": ["The remaining notes are on the crystal's structure and ground state.", "Learned potentials relaxed some other structures of this formula and put them higher, and DFT didn't calculate them, so one may still be lower."]}, "run_times": {"this_property": ["Our DFT code, r²SCAN single point with Bader charges (12 atoms, 360 k-points): 65 s on 4 vCPUs (AMD EPYC)."]}}